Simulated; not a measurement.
{"formula": "Rb2LiMnBr5", "space_group": "Cmc2_1", "property": "relaxed structure and formation energy", "method": {"name": "r²SCAN+U+rVV10 (U = 1.7 eV on Mn)", "program": "dft", "known_error": "On oxides and halides with a U in our tests, it missed measured formation enthalpies by 0.03 eV per atom and volumes by 2% on average. Its competing phases and elements may have used any of our builds. Put on one zero, their energies agreed within 0.13 meV per atom in nine of ten, but about one magnetic run in fifty ended in another state."}, "notes": ["A learned potential took the relaxation's first steps, and DFT finished it. No distortion of lower symmetry was looked for, except any that an order of spins or orbitals brings, so the crystal may be unstable against one.", "The hull is built from a list of measured and predicted phases of these elements, in the same method. Most of those were relaxed by a learned potential and then loosely by DFT, which in a few left the potential's cell as it was.", "The energies of the metals with a U, and of O₂, F₂ and Cl₂, each have a shift that is fitted to measured formation enthalpies.", "A label such as Rb1 counts that element's sites, in the structure's order.", "The formation energy is relative to bcc Rb, bcc Li, Mn's fitted energy and solid Br₂.", "Our list of phases has no other structure of this formula, so none was compared.", "Its gap is called direct or indirect in the zone of the magnetic cell, which is twice as large as the crystal's primitive cell and folds its bands.", "In our tests on five chlorides and bromides, the gap in r²SCAN with a U was up to 1.5 eV too narrow.", "r²SCAN+U+rVV10 can choose the wrong magnetic order, or give one to a crystal that really has none."], "values": {"formation_energy_eV_per_atom": -1.69, "energy_above_hull_meV_per_atom": 21, "band_gap_eV": 3.94, "gap_is_direct": false, "least_direct_gap_eV": 4.06, "density_g_per_cm3": 3.78, "volume_Å3_per_atom": 30.84, "magnetic_order": "antiferromagnetic", "kind_of_order_is_decided_in_this_method": true, "net_moment_μB_per_formula_unit": 0.0, "dimensions_of_bonding": 3, "is_polar": true, "nearest_neighbours_Å": {"Li–Br": 2.42, "Mn–Br": 2.6, "Rb–Br": 3.31}, "neighbours": {"Rb1": "8 Br at 3.32 to 4.01 Å", "Rb2": "8 Br at 3.31 to 3.74 Å", "Li": "4 Br (1 at 2.42, 2 at 2.51 and 1 at 2.61 Å) [LiBr₄, with angles of 98, 103, 114 and 119°]", "Mn": "6 Br at 2.60 to 2.83 Å [MnBr₆ octahedron, angles 82 to 100°]", "Br1": "2 Li at 2.51 Å, 1 Mn at 2.69 Å and 2 Rb at 3.74 and 4.01 Å", "Br2": "2 Mn at 2.77 Å (100° apart) and 3 Rb (1 at 3.41 and 2 at 3.42 Å)", "Br3": "1 Li at 2.61 Å, 2 Mn at 2.83 Å and 3 Rb (1 at 3.57 and 2 at 3.75 Å)", "Br4": "1 Mn at 2.60 Å and 4 Rb (2 at 3.41 and 2 at 3.42 Å)", "Br5": "1 Li at 2.42 Å and 4 Rb (2 at 3.31 and 2 at 3.32 Å)"}, "shortest_distances_of_other_pairs_Å": {"Li–Mn": 3.63}, "lowest_mixture_of_other_formulas": [{"formula": "Rb4MnBr6", "space_group": "R-3c", "share_of_atoms": 0.407, "formation_energy_eV_per_atom": -1.812, "structure_is_by_analogy": true}, {"formula": "RbMnBr3", "space_group": "Pnma", "share_of_atoms": 0.37, "formation_energy_eV_per_atom": -1.585, "structure_is_by_analogy": true}, {"formula": "LiBr", "space_group": "Fm-3m", "share_of_atoms": 0.222, "formation_energy_eV_per_atom": -1.736, "structure_is_from": "the Materials Project"}], "energy_above_that_mixture_meV_per_atom": 21}, "structure": {"cell": {"a": 4.221, "b": 19.412, "c": 13.55}, "sites": [["Rb", "4a", 0, 0.1103, 0], ["Rb", "4a", 0, 0.1303, 0.3795], ["Li", "4a", 0, 0.4342, 0.2421], ["Mn", "4a", 0, 0.2085, 0.6671], ["Br", "4a", 0, 0.0709, 0.6419], ["Br", "4a", 0, 0.284, 0.0357], ["Br", "4a", 0, 0.3069, 0.3048], ["Br", "4a", 0, 0.3416, 0.6864], ["Br", "4a", 0, 0.4994, 0.3944]], "relaxed_in": "r²SCAN+U+rVV10 (U = 1.7 eV on Mn)", "before_relaxation": {"source": "a calculated one from the Alexandria database", "space_group": "Cmc2_1", "cell": {"a": 4.303, "b": 20.005, "c": 14.007}, "sites": [["Rb", "4a", 0, 0.1137, 0], ["Rb", "4a", 0, 0.1269, 0.3816], ["Li", "4a", 0, 0.4262, 0.2465], ["Mn", "4a", 0, 0.2109, 0.6677], ["Br", "4a", 0, 0.0783, 0.6492], ["Br", "4a", 0, 0.2844, 0.0402], ["Br", "4a", 0, 0.3025, 0.3017], ["Br", "4a", 0, 0.3393, 0.6865], ["Br", "4a", 0, 0.4945, 0.3932]]}}, "notes_on_the_results": {"notes": ["Through its 4 Br, Li shares edges with 2 Mn, and corners with 2 Li (Li–Br–Li 114°). Through its 6 Br, Mn shares edges with 2 Li and 2 Mn. That count leaves out Rb.", "Occupations of the d shells' natural orbitals, out of 1 for each spin, with U = 1.7 eV on Mn: Mn, majority 1.00 × 4, 0.99 and minority 0.10, 0.08, 0.03, 0.02 × 2."]}, "run_times": {"relaxation_and_ground_state": ["The learned potential PET-OMat, first guess at the structure, which DFT may not use (18 atoms): 15 s on 4 vCPUs (Intel Xeon).", "r²SCAN+U+rVV10 single point, 4 runs (18 atoms, spin-polarised): from 39 s to 54 s (both of those: 24 k-points, light settings) on 4 vCPUs (Intel Xeon), summing to 3.1 min.", "r²SCAN+U+rVV10 single point, 8 runs (spin-polarised): from 10 s (18 atoms, 20 k-points, light settings) to 40 s (36 atoms, 40 k-points) on 16 vCPUs (Intel Xeon), summing to 3.2 min.", "r²SCAN+U+rVV10 relaxation (18 atoms, 20 k-points, spin-polarised, 7 steps): 41 s on 16 vCPUs (Intel Xeon).", "r²SCAN+U+rVV10 single point with band energies, 2 runs (36 atoms, 40 k-points, spin-polarised): 1.8 min (bands at 20 k-points) and 2.1 min (bands at 35 k-points) on 16 vCPUs (Intel Xeon).", "Together these used 2.3 vCPU-hours."]}}